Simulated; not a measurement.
{"formula": "Sc4GeSe2S", "space_group": "P2/m", "property": "optical response and colour of a metal", "method": {"name": "r²SCAN", "program": "dft", "known_error": "In our tests on 21 metals, its reflectance near 633 nm missed the measured one by 4 percentage points in the median, but by 19 to 28 in copper, TiN and AuAl₂, and in an earlier test by 38 in VN."}, "notes": ["The spectrum is that of independent particles, without local fields or spin–orbit coupling. The free electrons' damping isn't calculated, but taken as 0.1 eV. The transitions between bands are smeared by 0.1 eV, and their lifetimes, which would smooth peaks and dips, are left out.", "A reflectance is a flat surface's at normal incidence, and the colour is that of its mirror reflection in daylight. They and ε are means over polarisations. The film is free-standing and has that mean ε, and the sunlight is AM1.5G. The sphere is far smaller than the wavelength, and a value for a range is a mean over photon energy.", "The lowest plasmon is taken as the first energy at which ε₁ rises through zero with an ε₂ under 2, or under 5 if that zero is sharp. The strongest peak of energy loss can lie far higher. Over 8 eV ε₁ often grazes zero, so the plasmon can be many eV wide, and another zero could have counted. Its energy hasn't been tested against measurement."], "structure": {"cell": {"a": 6.613, "b": 3.819, "c": 6.692, "beta": 109.29}, "sites": [["Sc", "2m", 0.2563, 0, 0.7708], ["Sc", "2n", 0.2438, 0.5, 0.2343], ["Ge", "1a", 0, 0, 0], ["Se", "1f", 0, 0.5, 0.5], ["Se", "1g", 0.5, 0, 0.5], ["S", "1e", 0.5, 0.5, 0]], "relaxed_in": "r²SCAN", "starting_structure": "a calculated one from the Alexandria database"}, "values": {"unscreened_plasma_energy_of_free_electrons_eV": 3.94, "least_unscreened_plasma_energy_over_polarisations_eV": 3.34, "polarisation_of_plasmon_and_onset": "in the direction in which the crystal conducts best", "lowest_plasmon_eV": 18.14, "interband_onset_eV": null, "reflectance_percent": {"450 nm": 31, "550 nm": 37, "633 nm": 33, "650 nm": 32}, "permittivity_at_633_nm": {"ε1": 5.1, "ε2": 8.4}, "interband_ε2": {"0.5 eV": 13, "0.75 eV": 11, "1 eV": 7.9, "1.25 eV": 7.0, "1.5 eV": 6.6, "2 eV": 8.5, "3 eV": 6.9, "5 eV": 7.9}, "colour_CIELAB": {"L*": 66, "a*": -5, "b*": 6, "C*": 8}, "sunlight_absorbed_by_an_opaque_piece_percent": 57, "daylight_through_a_10_nm_film_percent": 43, "width_of_hyperbolic_range_eV": 0.0, "absorption_of_a_small_sphere_in_water_um2_per_um3": {"400 to 700 nm": 19, "700 to 1350 nm": 14}, "mean_interband_ε2_from_800_to_2500_nm": 8.7}, "ground_state": {"method": "r²SCAN", "program": "dft", "energy_above_hull_meV_per_atom": 13, "magnetic_order": "none"}, "notes_on_the_results": {"notes": ["The free electrons' plasma energy is 3.94 eV (4.4 at 12° from a, 4.0 along b and 3.3 at 31° from c). The plasmon is given for light polarised in the direction in which the crystal conducts best. That polarisation's ε₁ first rises through zero at 1.41 eV, but with an ε₂ of 4.6 that is too damped to count as a plasmon. With such a loss a zero counts only if its width is under a fifth of its energy, and this one's width is 0.47 eV. The lowest zero that is sharp, or has little loss, is the plasmon at 18.14 eV.", "Up to 8 eV, the mean ε₂ of the transitions between bands has local peaks of 10 at 2.2 eV and 8.1 at 4.9 eV. For light polarised in the direction in which the crystal conducts best, the ε₂ of the transitions between bands is already over 1 at 0.3 eV, the lowest energy that is looked at, so no onset is given. A clear window, in which it stays under 1 just above the plasmon, is looked for only where the plasmon lies under 5 eV.", "At 633 nm, depending on the polarisation, the reflectance runs from 31 to 35%, a contrast of 5 points by the unrounded values.", "Between 0.5 and 5 eV, a small sphere of it in water absorbs with its most prominent peak at 1.29 eV, where its cross-section for each volume is 19 μm² per μm³ and ε is −2.6 + 4.9i for the polarisation that absorbs most. By 5 eV that cross-section has risen further, to 42. The sphere's plasmon needs ε₁ near −3.5 and a small ε₂.", "From 7.60 eV to 8 eV, the highest that is looked at, ε₁ is negative for one polarisation and positive for another, and that is the widest of several such stretches. But to count as hyperbolic it has to be larger in size than ε₂ in both, and no such range is 0.05 eV wide. Within that stretch it comes nearest at 7.83 eV, where ε is −0.56 + 6.4i at 3° from c and 0.56 + 6.3i nearly perpendicular to the bc plane."]}, "run_times": {"this_property": ["r²SCAN single point with independent-particle optics (8 atoms, 384 k-points, 192-point k-mesh for the optics, 116 bands, k·p interpolation between the k-points): 92 s on 4 vCPUs (AMD EPYC)."]}}